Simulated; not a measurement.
{"formula": "Cu2ScO4", "space_group": "I4_1/a", "property": "vacancy", "of": {"defect": "O vacancy", "charge": 0}, "method": {"name": "r²SCAN supercell, relaxed in a fixed cell", "program": "dft", "known_error": "In 25 pure metals the vacancy's energy was 0.3 eV from the measured one on average and up to 1.1 eV off, and O's in twelve oxides 0.8 eV and up to 1.9; no alloy or metallic compound was checked, and of magnetic compounds only two oxides, whose O vacancies were 0.3 and 0.9 eV too high."}, "notes": ["It is in an antiferromagnetic supercell of 112 atoms that repeats every 10.8 Å.", "In the compound the chemical potential of O is at most its element's, and wherever it is lower, the vacancy costs less by as much.", "Only the neutral defect was calculated, though in a crystal with a gap a charged one may cost less.", "The remaining notes are on the crystal's structure and ground state.", "r²SCAN can choose the wrong magnetic order, or give one to a crystal that really has none."], "caution": "The crystal's structure or ground state is in some doubt; see the notes after the results.", "structure": {"origin_choice": 2, "cell": {"a": 5.434, "c": 9.365}, "sites": [["Cu", "8c", 0, 0, 0], ["Sc", "4b", 0, 0.25, 0.625], ["O", "16f", 0.1547, 0.0546, 0.8219]], "relaxed_in": "r²SCAN", "starting_structure": "a calculated one from the Alexandria database"}, "values": {"formation_energy_with_its_atom_put_in_its_element_eV": 2.17, "the_same_with_no_atom_moved_eV": 3.06, "element_as": "O₂ molecules", "change_of_net_moment_muB": 0.0}, "ground_state": {"method": "r²SCAN", "program": "dft", "energy_above_hull_meV_per_atom": 5, "magnetic_order": "antiferromagnetic"}, "notes_on_the_results": {"notes": ["A magnetic order or a slight distortion makes its O atoms unlike, and this is the cheapest that was calculated.", "Relaxing moves the nearest atoms: 2 Cu by 0.08 Å inwards on average.", "The crystal's gap in r²SCAN is 0.38 eV, and the vacancy leaves no level deep in it, and no free electrons or holes. Its filled levels lie in the valence band or near it, so any electrons that it frees lie that low, which doesn't rule out a deep donor.", "A learned potential (PET-OMat) gave DFT its first guesses, and found no other low minimum by pushing the atoms around this vacancy. From the undistorted crystal, DFT reached the same energy. Also relaxed: another O, 0.04 eV higher (its largest move is O's 0.31 Å).", "The remaining notes are on the crystal's structure and ground state.", "In its magnetic order, a distortion strains the crystal by up to 2.2% and shifts atoms by up to 0.04 Å, which is averaged out in the structure that is given.", "Without a U, the gap in r²SCAN of a compound with moments on an open d shell can be several times too narrow."]}, "run_times": {"this_property": ["The learned potential PET-OMat, relaxations of a supercell with a vacancy (111 atoms, 2 defect positions): 91 s on 16 vCPUs (AMD EPYC).", "r²SCAN relaxation in a fixed cell, 5 runs (12 k-points, spin-polarised): from 2.7 min (111 atoms, 5 steps) to 3.5 min (111 atoms, 6 steps) on 16 vCPUs (AMD EPYC), summing to 16 min.", "r²SCAN single point, 6 runs (spin-polarised): from 14 s (14 atoms, 96 k-points) to 5.2 min (111 atoms, 36 k-points) on 16 vCPUs (AMD EPYC), summing to 15 min.", "Together these used 8.7 vCPU-hours.", "Its runs, timed or not, include those on the perfect crystal, but not any shared ones behind its element's energy."]}}